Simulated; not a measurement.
{"formula": "C", "space_group": "P6_3/mmc", "property": "electric field gradients and quadrupole couplings", "method": {"name": "r²SCAN+rVV10", "program": "dft", "known_error": "In our tests on 74 crystals, 83 quadrupole couplings of various elements lay typically 10% from the measured ones, and within 25% four times in five, though small ones can be far off."}, "notes": ["The gradients are for atoms at rest. Vzz is the tensor's principal value of largest size. A site's number counts its element's sites in the structure's order."], "caution": "The crystal's structure or ground state is in some doubt; see the notes after the results.", "structure": {"cell": {"a": 2.455, "c": 6.679}, "sites": [["C", "2b", 0, 0, 0.25], ["C", "2c", "1/3", "2/3", 0.25]], "relaxed_in": "r²SCAN+rVV10", "starting_structure": "a calculated one from the Materials Project"}, "values": {"sites": {"C1": {"Vzz_1e21_V_per_m2": 2.61, "asymmetry": 0.0, "Vzz_axis": "along c"}, "C2": {"Vzz_1e21_V_per_m2": 2.39, "asymmetry": 0.0, "Vzz_axis": "along c"}}}, "ground_state": {"method": "r²SCAN+rVV10", "program": "dft", "energy_above_hull_meV_per_atom": 0, "magnetic_order": "none"}, "notes_on_the_results": {"notes": ["By Löwdin's projections, C1's p orbital along the axis of Vzz holds 0.99 electrons, and the two across it 1.03 each on average; C2's p orbital along the axis of Vzz holds 1.00 electrons, and the two across it 1.03 each on average. These counts move charge from anions to cations, so they compare only between sites with like neighbours, and to about 0.03 electron. In our tests an imbalance of under 0.2 electron followed the gradient poorly.", "The remaining notes are on the crystal's structure and ground state.", "The crystal's relaxation moved far from the starting structure.", "The ground state's bands, in r²SCAN+rVV10, touch or overlap only slightly, and that functional can close a real gap."]}, "run_times": {"this_property": ["r²SCAN+rVV10 single point with electric field gradients (4 atoms, 34,425 k-points): 5 s on 16 vCPUs (AMD EPYC).", "r²SCAN+rVV10 single point with electric field gradients (4 atoms, 13,068 k-points): 7 s on 4 vCPUs (AMD EPYC).", "r²SCAN+rVV10 single point (4 atoms, 7,290 k-points): 7 s on 4 vCPUs (AMD EPYC).", "Together these used 2.3 vCPU-minutes."]}}